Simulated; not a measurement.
{"formula": "MgAg6Au5", "space_group": "C2/m", "property": "electric field gradients and quadrupole couplings", "method": {"name": "r²SCAN", "program": "dft", "known_error": "These runs use's own PAW data, which differ from the ground state's."}, "notes": ["The gradients are for atoms at rest. Vzz is the tensor's principal value of largest size. A coupling is the size of eQVzz/h, for the isotope's tabulated quadrupole moment Q (Stone, IAEA, INDC(NDS)-0833, 2021). A site's number counts its element's sites in the structure's order.", "Spin–orbit coupling is left out, which can move the gradients at and beside Au. In our tests it moved some heavy elements' by next to nothing, and Bi's in Bi₂Se₃ by over half."], "caution": "Some of these results are doubtful; see the notes after them.", "values": {"sites": {"Mg": {"Vzz_1e21_V_per_m2": 0.79, "asymmetry": 0.23, "isotope": "25Mg", "quadrupole_coupling_size_MHz": 3.79, "highest_NQR_line_MHz": 1.13}, "Ag1": {"Vzz_1e21_V_per_m2": -2.91, "asymmetry": 0.64}, "Ag2": {"Vzz_1e21_V_per_m2": -2.72, "asymmetry": 0.89}, "Au1": {"Vzz_1e21_V_per_m2": 7.01, "asymmetry": 0.27, "Vzz_axis": "along a", "isotope": "197Au", "quadrupole_coupling_size_MHz": 92.7, "highest_NQR_line_MHz": 46.9}, "Au2": {"Vzz_1e21_V_per_m2": -6.79, "asymmetry": 0.36, "Vzz_axis": "along c", "isotope": "197Au", "quadrupole_coupling_size_MHz": 89.8, "highest_NQR_line_MHz": 45.9}, "Au3": {"Vzz_1e21_V_per_m2": -7.28, "asymmetry": 0.4, "Vzz_axis": "along b (towards a neighbouring Au)", "isotope": "197Au", "quadrupole_coupling_size_MHz": 96.3, "highest_NQR_line_MHz": 49.4}}}, "structure": {"cell": {"a": 9.734, "b": 8.668, "c": 5.017, "beta": 100.27}, "sites": [["Mg", "2a", 0, 0, 0], ["Ag", "4i", 0.2527, 0, 0.7511], ["Ag", "8j", 0.2486, 0.3336, 0.7503], ["Au", "2d", 0, 0.5, 0.5], ["Au", "4g", 0, 0.3272, 0], ["Au", "4h", 0, 0.1626, 0.5]], "relaxed_in": "r²SCAN", "starting_structure": "a calculated one from the Alexandria database"}, "ground_state": {"method": "r²SCAN", "program": "dft", "energy_above_hull_meV_per_atom": 36, "magnetic_order": "none"}, "notes_on_the_results": {"notes": ["At Au1, a coarser mesh of k-points changes the gradient by 11%.", "At Au2, a coarser mesh of k-points changes the gradient by 10%.", "At Au3, a coarser mesh of k-points changes the gradient by 13%.", "By Löwdin's projections in the DFT code, Au1's d orbitals hold 9.79 electrons, and dxy + dx²−y² − (dxz + dyz)/2 − dz² is −0.01, with z along the axis of Vzz; Au2's d orbitals hold 9.80 electrons, and dxy + dx²−y² − (dxz + dyz)/2 − dz² is +0.01, with z along the axis of Vzz; Au3's d orbitals hold 9.79 electrons, and dxy + dx²−y² − (dxz + dyz)/2 − dz² is +0.01, with z along the axis of Vzz. These counts move charge from anions to cations, so they compare only between sites with like neighbours, and to about 0.03 electron. A positive imbalance makes Vzz more positive, but uneven p orbitals, which aren't counted, often outweigh it.", "The gradient at Au1, Au2 and Au3 is less sure than the known error says. Those of linear gold(I) were 11 to 38% too small, and those of square-planar gold(III) up to 1.9 mm/s off, most of all where the measured one is near zero.", "At Mg, Ag1 and Ag2, a coarser mesh of k-points may change the gradient by up to a quarter, or by 0.04 × 10²¹ V/m² where it is small.", "Where the asymmetry is near 1, Vzz's sign and axis say little."]}, "run_times": {"this_property": ["r²SCAN single point with electric field gradients (12 atoms, 1,008 k-points): 73 s on 16 vCPUs (Intel Xeon).", "r²SCAN single point with electric field gradients on a coarser k-mesh as a check (12 atoms, 432 k-points): 70 s on 4 vCPUs (Intel Xeon).", "r²SCAN single point (12 atoms, 432 k-points): 19 s on 16 vCPUs (AMD EPYC).", "Together these used 29 vCPU-minutes."]}}